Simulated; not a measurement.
{"formula": "GaAlN2", "space_group": "Pmc2_1", "property": "vacancy", "of": {"defect": "Al vacancy", "charge": 0}, "method": {"name": "r²SCAN supercell, relaxed in a fixed cell", "program": "dft", "known_error": "In 25 pure metals the vacancy's energy was 0.3 eV from the measured one on average and up to 1.1 eV off, and five vacancies other than O's in compounds with a gap were 0.2 to 1.1 eV too low; no alloy or metallic compound was checked, and of magnetic compounds only two oxides, whose O vacancies were 0.3 and 0.9 eV too high."}, "notes": ["It is in a supercell of 96 atoms that repeats every 10.9 Å.", "In the compound the chemical potential of Al is at most its element's, and wherever it is lower, the vacancy costs less by as much.", "Only the neutral defect was calculated, though in a crystal with a gap a charged one may cost less.", "The remaining notes are on the crystal's structure and ground state.", "The gap in r²SCAN is typically 20 to 30% too narrow, by our tests."], "caution": "Some of these results are doubtful; see the notes after them.", "values": {"formation_energy_with_its_atom_put_in_its_element_eV": 9.49, "the_same_with_no_atom_moved_eV": 10.17, "element_as": "fcc Al (space group Fm-3m)", "change_of_net_moment_muB": 3.0}, "structure": {"cell": {"a": 3.145, "b": 5.438, "c": 5.093}, "sites": [["Ga", "2a", 0, 0.1683, 0], ["Al", "2b", 0.5, 0.3342, 0.4995], ["N", "2a", 0, 0.1734, 0.385], ["N", "2b", 0.5, 0.3404, 0.8712]], "relaxed_in": "r²SCAN", "starting_structure": "an ordered model of a disordered alloy, made by putting other elements into a structure from the Materials Project or the Crystallography Open Database and relaxing it with the learned potential PET-OMat"}, "ground_state": {"method": "r²SCAN", "program": "dft", "energy_above_hull_meV_per_atom": 3, "magnetic_order": "none"}, "notes_on_the_results": {"notes": ["Relaxing moves the nearest atoms: 4 N by 0.21 Å outwards on average.", "The crystal's gap in r²SCAN is 3.56 eV, and the vacancy leaves 1.0 electrons in it, about 0.3 eV above the valence band, and 3.0 empty states in it, about 1.3 eV above the valence band.", "Many real oxides, nitrides and halides trap a hole on one or two anions beside a cation's vacancy, and a functional without exact exchange tends to spread it. So such a vacancy's empty levels may lie much deeper in the gap, and nothing here shows that it is a shallow acceptor.", "A learned potential (PET-OMat) gave DFT its first guess, and found no other low minimum by pushing the atoms around this vacancy. Four further starting structures for DFT had a new bond between two of the vacancy's anions. Those gave no clearly lower form. Also relaxed: the same site from a starting structure with bonded anions, 2.11 eV higher (its largest move is N's 0.94 Å, its shortest new contact is N–N at 1.38 Å and its highest filled level lies about 1.2 eV above the valence band); the same site from a starting structure with bonded anions, 2.66 eV higher (its largest move is N's 0.96 Å, its shortest new contact is N–N at 1.37 Å and its highest filled level lies about 1.3 eV above the valence band)."]}, "run_times": {"this_property": ["The learned potential PET-OMat, relaxations of a supercell with a vacancy (95 atoms, 1 defect position): 66 s on 16 vCPUs (AMD EPYC).", "r²SCAN relaxation in a fixed cell, 11 runs (9 k-points): from 30 s (96 atoms, 4 steps) to 1.7 min (95 atoms, spin-polarised, 6 steps) on 16 vCPUs (AMD EPYC), summing to 12 min.", "r²SCAN single point, 15 runs (95 atoms, spin-polarised): from 32 s (9 k-points) to 1.7 min (3×3×3 k-mesh) on 16 vCPUs (AMD EPYC), summing to 13 min.", "r²SCAN single point, 2 runs (8 atoms): 5 s (108 k-points) and 9 s (324 k-points) on 4 vCPUs (AMD EPYC).", "Together these used 6.9 vCPU-hours.", "Its runs, timed or not, include those on the perfect crystal, but not any shared ones behind its element's energy."]}}